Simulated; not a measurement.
{"formula": "MnRhP", "space_group": "P-62m", "property": "magnetic ground state among collinear orders", "method": {"name": "r²SCAN", "program": "dft", "known_error": "On metals of V to Ni other than oxides and halides in our tests, it told rightly whether a magnet has a net moment or is an antiferromagnet in 82 of 96, made strong magnets' net moments 14% too large on average, and gave moments to 13 of 22 that have no magnetic order."}, "notes": ["The moments are spins alone, and a site's is that within a sphere whose radius is about 0.4 of its atom's shortest bond.", "A label such as P1 counts that element's sites, in the structure's order.", "A real form can lie above another if it is made at high pressure or temperature. DFT can also misrank two forms, as r²SCAN puts rutile above anatase, and hcp Co above bcc.", "r²SCAN can give a metal moments that are too large, or that the real one lacks, and can choose the wrong order.", "r²SCAN's large moments on Mn made several metals' volumes over 5% too large in our tests."], "caution": "Some of these results are doubtful; see the notes after them.", "values": {"magnetic_order": "antiferromagnetic", "kind_of_order_is_decided_in_this_method": true, "net_moment_μB_per_formula_unit": 0.0, "site_moments_μB": {"Mn": [3.66, -3.66], "Rh": [0.07, -0.07, 0.0], "P1": [0.06, -0.06], "P2": [0.13, -0.13, 0.0]}, "list_of_orders": [{"order": "parallel spins", "energy_meV_per_magnetic_atom": 0}, {"order": "the ground state's order (spins opposed in none of the Mn–Mn pairs at 3.29 Å, half at 3.58 Å and none at 4.33 Å)", "energy_meV_per_magnetic_atom": 8.7}, {"order": "spins opposed in none of the Mn–Mn pairs at 3.29 Å, all at 3.58 Å and none at 4.33 Å", "energy_meV_per_magnetic_atom": 30}, {"order": "spins opposed in 1/3 of the Mn–Mn pairs at 3.29 Å, none at 3.58 Å and 2/3 at 4.33 Å", "energy_meV_per_magnetic_atom": 57}]}, "measured": ["The measured magnetic order is ferromagnetic, at 2 K, by neutron diffraction, on a powder (Karube et al., Advanced Science, 2026).", "A real order can be non-collinear, or repeat over a longer distance than any of the few arrangements that are calculated.", "Measured: saturation moment per atom 1.067 μB (single crystal, 2 K, SQUID magnetometry).", "Measured: saturation moment per atom 1 μB (4.2 K, magnetization)."], "structure": {"cell": {"a": 6.233, "c": 3.594}, "sites": [["Mn", "3f", 0.4074, 0, 0], ["Rh", "3g", 0.7392, 0, 0.5], ["P", "1a", 0, 0, 0], ["P", "2d", "1/3", "2/3", 0.5]], "relaxed_in": "r²SCAN", "starting_structure": "a calculated one from the Materials Project"}, "ground_state": {"method": "r²SCAN", "program": "dft", "energy_above_hull_meV_per_atom": 7}, "notes_on_the_results": {"notes": ["By their coarse meshes of k-points, the list's energies can be several meV off.", "The crystal lies 7 meV per atom above another structure of this formula, one built by analogy with a form of MnCoP, in space group Pnma.", "Spins are parallel out to 3.27 Å, and opposed in half of the Mn–Mn pairs at 3.59 Å and in none at 4.40 Å. The spins form (001) layers 3.6 Å apart, two up and two down.", "This is the lowest state found from ten collinear starts. The list's distances and energies, per Mn, are from rougher runs with fewer k-points, on the structure relaxed from parallel spins. With the two compared states relaxed and with the full k-points, this state lies 8.1 meV per Mn below parallel spins. The list leaves out further states, from +105 up.", "In its magnetic order, a distortion shifts atoms by up to 0.02 Å, which is averaged out in the structure that is given."]}}